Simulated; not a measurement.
{"formula": "Ge3Te2Se", "space_group": "P-3m1", "property": "Seebeck coefficient against doping and temperature", "of": {"carriers": "holes"}, "method": {"name": "Boltzmann equation at a constant relaxation time, on HSE06's bands with spin–orbit coupling, as our own script fitted them to its levels and r²SCAN's", "program": "The DFT code and BoltzTraP2 26.3.1", "known_error": "In our tests on five undoped semimetals at 300 K, it had the wrong sign in two, and missed the measured coefficients by 8 to 79 μV/K, while it gave another, Fe₂VAl, a false gap of about 1 eV. In later tests with the DFT code on ScAs and WSi₂, whose bands overlap by over 1 eV, it had the right signs, and missed their small coefficients by up to 7 μV/K. In our tests on 16 doped crystals with gaps under 1 eV in r²SCAN, it missed 66 measured coefficients by 20 μV/K in the median, and nine in ten by under 70. Our checks add no k-points between the lines that a note describes, so a value can occasionally be off by several times what they show, above all where many bands cross near an edge, as in a supercell."}, "notes": ["The undoped values hang on the gap, and the coefficient above all on the assumption that electrons and holes have the same relaxation time. At 300 K they hold only for a perfect crystal, since a real one's defects can outnumber so few carriers.", "Each mass is that of one parabolic band with as many holes and the same conductivity or Seebeck coefficient. Those are of the holes alone, and count the undoped crystal's own among them.", "The values without an axis are for grains of all orientations side by side.", "While one sign of carrier conducts, the coefficient depends on how the relaxation time changes with energy, and not on its length. The second set of values has scattering in proportion to the density of states, which in doped crystals missed measurements by more, nearly always falling short, and sometimes had the wrong sign.", "The highest power factor is sought among the dopings of 10¹⁷ to 10²¹ per cm³ that give the coefficient the carriers' own sign, and leave the Fermi level within 0.5 eV of the gap.", "Doping only moves the Fermi level in the static crystal's bands, which is crude at 10²¹ per cm³. Phonon drag and polarons are left out, and whether the crystal can be so doped or so heated isn't calculated.", "The remaining notes are on the crystal's structure and ground state.", "With spin–orbit coupling a gap in r²SCAN+rVV10 is usually too narrow, so it needn't be nearer the real one than the gap without."], "caution": "The crystal's structure or ground state is in some doubt; see the notes after the results.", "values": {"net_doping_per_cm3": [1e+18, 1e+19, 1e+20, 1e+21], "seebeck_coefficient_microvolt_per_K": {"300 K": [228, null, 81, null], "600 K": [284, 200, 153, null], "900 K": [122, 246, 210, 98]}, "seebeck_coefficient_with_scattering_by_density_of_states_microvolt_per_K": {"300 K": [null, null, -34, null], "600 K": [226, null, -16, null], "900 K": [176, 136, null, 7]}, "seebeck_coefficient_by_axis_microvolt_per_K": {"a": {"300 K": [223, 89, 82, null], "600 K": [277, 198, 153, null], "900 K": [112, 241, 209, 95]}, "c": {"300 K": [null, null, null, null], "600 K": [null, null, 152, null], "900 K": [146, 256, 212, 102]}}, "conductivity_over_relaxation_time_1e18_per_ohm_m_s": {"300 K": [null, 5.8, 32, null], "600 K": [null, 4.7, 30, null], "900 K": [2.8, 4.5, 27, 180]}, "conductivity_over_relaxation_time_by_axis_1e18_per_ohm_m_s": {"a": {"300 K": [0.8, 5.9, 32, null], "600 K": [0.74, 4.8, 31, null], "900 K": [2.8, 4.6, 27, 180]}, "c": {"300 K": [null, null, 31, null], "600 K": [null, null, 29, null], "900 K": [2.6, 4.4, 27, 190]}}, "undoped_seebeck_coefficient_microvolt_per_K": {"300 K": 295, "600 K": 158, "900 K": null}, "undoped_seebeck_coefficient_with_scattering_by_density_of_states_microvolt_per_K": {"300 K": null, "600 K": null, "900 K": 180}, "undoped_seebeck_coefficient_by_axis_microvolt_per_K": {"a": {"300 K": null, "600 K": 143, "900 K": null}, "c": {"300 K": null, "600 K": null, "900 K": 118}}, "undoped_conductivity_over_relaxation_time_1e18_per_ohm_m_s": {"300 K": null, "600 K": null, "900 K": 2.6}, "undoped_conductivity_over_relaxation_time_by_axis_1e18_per_ohm_m_s": {"a": {"300 K": null, "600 K": 0.42, "900 K": 2.7}, "c": {"300 K": null, "600 K": null, "900 K": 2.5}}, "undoped_carriers_of_each_sign_per_cm3": {"300 K": 4400000000000000.0, "600 K": 5.5e+17, "900 K": 5.2e+18}, "fermi_level_below_the_valence_band_top_eV": {"300 K": [0.02, 0.12, 0.31, null], "600 K": [-0.05, 0.08, 0.26, null], "900 K": [-0.06, 0.01, 0.21, 0.48]}, "conductivity_mass_in_electron_masses": {"300 K": [null, 0.049, 0.089, null], "600 K": [null, 0.06, 0.093, null], "900 K": [0.077, 0.081, 0.1, 0.15]}, "seebeck_mass_in_electron_masses": {"300 K": [0.12, null, 0.61, null], "600 K": [null, 0.22, 0.67, null], "900 K": [0.39, 0.42, 0.76, 1.2]}, "highest_power_factor_over_relaxation_time_1e10_W_per_m_K2_s": {"300 K": null, "600 K": null, "900 K": 200}, "doping_at_that_power_factor_per_cm3": {"300 K": null, "600 K": null, "900 K": 5e+20}, "seebeck_coefficient_at_that_power_factor_microvolt_per_K": {"300 K": null, "600 K": null, "900 K": 136}, "with_a_coefficient_of_at_least_100_microvolt_per_K": {"highest_power_factor_over_relaxation_time_1e10_W_per_m_K2_s": {"300 K": null}, "doping_at_that_power_factor_per_cm3": {"300 K": null}, "seebeck_coefficient_at_that_power_factor_microvolt_per_K": {"300 K": null}}, "gap_of_these_bands_eV": 0.29}, "structure": {"cell": {"a": 4.118, "c": 10.044}, "sites": [["Ge", "1a", 0, 0, 0], ["Ge", "2d", "1/3", "2/3", 0.3473], ["Te", "2d", "1/3", "2/3", 0.8261], ["Se", "1b", 0, 0, 0.5]], "relaxed_in": "r²SCAN+rVV10", "starting_structure": "a calculated one from the Materials Project"}, "ground_state": {"method": "r²SCAN+rVV10", "program": "dft", "energy_above_hull_meV_per_atom": 64, "magnetic_order": "none"}, "notes_on_the_results": {"notes": ["The bands are r²SCAN's, corrected by a fit to HSE06's own levels at 53 k-points. Near the edges the fit misses a point that is left out of it by about 7 meV, on average.", "The bands have a gap of 0.29 eV, against a gap of 0.03 eV in r²SCAN with spin–orbit coupling. HSE06 was made self-consistent on a thin k-mesh, which can widen a narrow gap by about 0.05 eV.", "Within 0.3 eV of their top, the valence bands have maxima at A (one valley) and at L (3 valleys, 0.01 eV lower). Valleys with a barrier of under 15 meV between them count as one. Where two bands cross, the interpolation can make the crossing look like a valley.", "The sums count the calculated bands' states within 1.2 eV of the band edges, with BoltzTraP2's limit on the Fermi function's argument (fd._FD_XMAX) set to 60. For the second set, our script finds the mean squared velocity at each energy in bins of 0.005 meV, on up to eight randomly shifted k-meshes.", "BoltzTraP2 interpolated the bands from 2,533 k-points that symmetry leaves distinct, and misses further points near the edges by about 1 meV. The crystal's lattice planes lie up to 10.0 Å apart, so each k-point near a band edge was put on a line of 12 across the zone, at right angles to those planes. As a check, the sums were repeated with lines of half as many, and with a Fourier series that is smoother from one line to the next, and on a coarser mesh of the interpolated bands, each time with other random shifts. That changes the given tables of Seebeck coefficients and conductivities by 5% or less, with a coefficient's size taken as at least 86 μV/K and at most 500. Any that it changes by over 5%, or doesn't give, is null, as is an axis's coefficient wherever its conductivity is. So is any mass or power factor that rests on one, or itself changes by over 10%, or whose best doping isn't settled.", "The undoped crystal's own electrons and holes change the coefficient by 10 μV/K or more up to 10¹⁸ per cm³ at 600 K and up to 10¹⁹ at 900 K, and the second set's often at heavier doping and lower temperature too. Those values hang on the gap, and on giving electrons and holes the same relaxation time.", "A Seebeck coefficient is also null where the Fermi level would lie over 0.5 eV beyond the gap, which wasn't calculated.", "The remaining notes are on the crystal's structure and ground state.", "Another structure of this formula, one from OQMD in space group P3m1, lies 19 meV per atom below the crystal.", "In r²SCAN+rVV10, a gap as narrow as this crystal's is often half the real one, or less."]}, "run_times": {"this_property": ["r²SCAN single point, 2 runs (6 atoms): 5 s (72 k-points) and 6 s (243 k-points) on 4 vCPUs.", "r²SCAN single point with band energies, 3 runs (6 atoms, 144 k-points): from 6 s (bands at 27 k-points) to 11 s (bands at 112 k-points) on 4 vCPUs, summing to 25 s.", "r²SCAN+SOC single point with band energies, 22 runs (6 atoms, 144 k-points): from 5 s (bands at 23 k-points) to 50 s (bands at 141 k-points) on 16 vCPUs, summing to 9.7 min.", "r²SCAN+SOC single point with band energies, 2 runs (6 atoms, 144 k-points): 20 s (bands at 4 k-points) and 24 s (bands at 7 k-points) on 4 vCPUs.", "Gaussian-process model of a hybrid's correction to the bands, 4 runs: 2 to 3 s each on 4 vCPUs (AMD EPYC), summing to 10 s.", "HSE06+SOC single point with band energies, 3 runs (6 atoms, 36 k-points, light settings): from 44 s (bands at 14 k-points) to 1.8 min (bands at 18 k-points) on 16 vCPUs (AMD EPYC), summing to 3.4 min.", "BoltzTraP2, band interpolation and Boltzmann transport, 4 runs (6 atoms, 8 bands): from 48 s to 1.9 min (both of those: 2,533 irreducible k-points) on 4 vCPUs, summing to 5.7 min.", "BoltzTraP2, band interpolation and search for valleys (6 atoms, 8 bands, 705 irreducible k-points): 19 s on 4 vCPUs (AMD EPYC).", "Together these used 4.0 vCPU-hours."]}}